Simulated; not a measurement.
{"formula": "CsYMnI6", "space_group": "P312", "property": "magnetic ground state among collinear orders", "method": {"name": "r²SCAN+U+rVV10 (U = 1.7 eV on Mn)", "program": "dft", "known_error": "On oxides and halides with a U in our tests, it told rightly whether a magnet has a net moment or is an antiferromagnet in 158 of 184, missed measured ordered moments by 0.3 μB on average, and gave an order to 10 of 11 that really have none. Its competing phases and elements may have used any of our builds. Put on one zero, their energies agreed within 0.13 meV per atom in nine of ten, but about one magnetic run in fifty ended in another state."}, "notes": ["The moments are spins alone, and a site's is that within a sphere whose radius is about 0.4 of its atom's shortest bond.", "The values with spin–orbit coupling rest on a further run, with no atom moved and the spins started along c. All the others leave it out.", "In our tests on five chlorides and bromides, the gap in r²SCAN with a U was up to 1.5 eV too narrow.", "With spin–orbit coupling a gap in r²SCAN+U+rVV10 is usually too narrow, so it needn't be nearer the real one than the gap without."], "caution": "Some of these results are doubtful; see the notes after them.", "values": {"magnetic_order": "ferromagnetic", "kind_of_order_is_decided_in_this_method": false, "net_moment_μB_per_formula_unit": 5.0, "magnetisation_T": 0.14, "site_moments_μB": {"Mn": 4.64}, "with_spin_orbit": {"sizes_of_spin_moments_μB": {"Mn": 4.63}, "net_spin_moment_μB_per_formula_unit": 5.0}, "without_it_on_the_same_k_points": {"sizes_of_spin_moments_μB": {"Mn": 4.64}, "net_spin_moment_μB_per_formula_unit": 5.0}, "list_of_orders": [{"order": "spins opposed in 2/3 of the Mn–Mn pairs at 7.59 Å and all at 8.60 Å", "energy_meV_per_magnetic_atom": -0.3}, {"order": "spins opposed in 2/3 of the Mn–Mn pairs at 7.59 Å and none at 8.60 Å", "energy_meV_per_magnetic_atom": -0.3}, {"order": "spins opposed in none of the Mn–Mn pairs at 7.59 Å and all at 8.60 Å", "energy_meV_per_magnetic_atom": 0.0}, {"order": "parallel spins", "energy_meV_per_magnetic_atom": 0}]}, "structure": {"cell": {"a": 7.594, "c": 8.597}, "sites": [["Cs", "1a", 0, 0, 0], ["Y", "1d", "1/3", "2/3", 0.5], ["Mn", "1f", "2/3", "1/3", 0.5], ["I", "6l", 0.3677, 0.0101, 0.3004]], "relaxed_in": "r²SCAN+U+rVV10 (U = 1.7 eV on Mn)", "starting_structure": "a calculated one from the Alexandria database"}, "ground_state": {"method": "r²SCAN+U+rVV10", "program": "dft", "energy_above_hull_meV_per_atom": 51}, "notes_on_the_results": {"notes": ["By their coarse meshes of k-points, the list's energies can be several meV off.", "The magnetic order is undecided, since the lowest states are too close to rank with confidence. One of them has opposed spins and no net moment, and the values are for another. The spins lie 7.6 Å or more apart and hardly couple, so they would be paramagnetic at all but the lowest temperatures.", "No state is clearly lower than this one, of those found from four collinear starts. The list's distances and energies, per Mn, are from rougher runs with fewer k-points, on the structure relaxed from parallel spins. With the full k-points, and relaxed only where that promised a gain, the best other state lies 0.3 meV per Mn lower. That is so slight that parallel spins are shown by convention. The gap depends on the order: in r²SCAN+U+rVV10 and on the same k-points, another state, with opposed spins and no net moment, has a gap that is 0.13 eV wider."]}}